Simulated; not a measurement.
{"formula": "ZnInGaO4", "crystal": "ordered InGaZnO4", "space_group": "R3m", "property": "how much a point defect lowers the lattice thermal conductivity", "of": {"defect": "Al between the atoms", "charge": 3, "unpaired_electrons": 0, "masses_amu": {"Al": 27.0}, "1e20_per_cm3_as_percent_of_the_atoms": 0.12}, "series": ["Defects between the atoms in ordered InGaZnO4, at a charge of +3, as scatterers of heat", "Al between the atoms in ordered InGaZnO4, at each charge, as a scatterer of heat", "Al between the atoms in different crystals, at a charge of +3, as a scatterer of heat"], "method": {"programs": "VASP 6.6.1 for the forces, phono3py 4.13 for three-phonon scattering and the Boltzmann equation, FourPhonon 1.3 for four-phonon scattering, and our own scripts for the sum over the three lowest branches, isotope scattering (by Tamura's formula), relaxations, force constants and T-matrix", "steps": ["The defect's spin and starting structure were taken from a separate search of ours in VASP, among several structures.", "It was relaxed in r²SCAN in supercells of 63 and 175 sites, and from r²SCAN's structure in HSE06 and in PBEsol in 63, each at that method's own lattice constants, in a uniform background charge. Its distances and stretching constants are given for the large supercell in r²SCAN, and for the small one in the other two.", "In each of those, force constants were calculated for the guest and its first neighbours, and for any far-moved or spin-bearing atoms and their neighbours, by moves of ±0.02 Å, with symmetry used for equivalent atoms. In r²SCAN's small supercell that was done for the nearest 19 atoms, out to about the second neighbours, and every method takes the outer ones' part from there. HSE06 and PBEsol take the change from the small supercell to the large one from r²SCAN. Further out, to about 9 Å, the change in the force constants comes from the defect's strain and the pure crystal's third-order constants.", "Each phonon's rate of scattering is the T-matrix's, which holds to all orders for one defect in an endless crystal (after Mingo and others, 2010). It's averaged over the defect's orientations, multiplied by the concentration, and added to the phonon's other rates. A rate that is given for a frequency is a weighted mean over the phonons within about 12% of it, each scaled to it as the fourth power (or within about 20% and as the square, for the pure crystal's). So near a sharp resonance it can be far from the rate at that very frequency. Mass and bonds interfere, so their separate parts don't add up to the whole. A resonance here is a frequency at which one scattering channel's phase shift rises through an odd multiple of π/2, where that channel scatters as strongly as it can. It may be sharp or very broad, and is counted only if the shift goes on by at least 0.1π before it falls back. The shifts are found with the crystal's spectrum smoothed over about 0.2% of its highest frequency, so a resonance that needs a sharper feature of that spectrum, such as a flat band's edge, isn't counted. In 200 tests on coarser grids of frequencies and wavevectors, 96% gave the same result within 3%. In the others the lowest resonance moved by up to 60%, or was found on only one grid.", "The pure crystal was relaxed in each method, at 0 K and with no thermal expansion. HSE06's was relaxed in r²SCAN with the hybrid's change in the forces and stress added, as found in a supercell of 63 atoms.", "Its harmonic force constants come from moving each atom by ±0.02 Å, in r²SCAN in a supercell of 224 atoms. HSE06's and PBEsol's are those, plus the method's own difference from r²SCAN in 63 atoms. Each supercell has one k-point, away from Γ, and a cutoff of 420 eV. The dipoles' long-range part has VASP's Born charges in PBEsol, and the electronic permittivity in r²SCAN from our DFT code. It's multiplied by 1.07 in HSE06 and 0.89 in PBEsol, as fitted to their distant force constants.", "Its third- and fourth-order constants were fitted to the forces in small, randomly shaken supercells, in r²SCAN and in PBEsol. HSE06 has no fit of its own. It takes r²SCAN's, with the third order multiplied by 0.97, the ratio of the two methods' cubic forces in one shaken supercell.", "The conductivity is the lattice's alone, with three-phonon, four-phonon and natural isotope scattering, and is a mean over directions unless one is named. Relaxation times were summed over a mesh of 4,761 wavevectors, except in the three lowest branches, which our own script summed over 6,000 distinct ones that crowd towards Γ. There the three- and four-phonon rates are interpolated, with the three-phonon ones near Γ calculated on meshes two and four times as fine. For longer waves than were calculated, both are taken to fall as the square of the frequency. What the full solution of the Boltzmann equation adds to the relaxation times' result was taken from a mesh of 729 wavevectors, and the tunnelling between branches was added."], "known_error": "This method missed our pass mark against measurements at 300 K. For 11 impurities that give few free carriers, r²SCAN's added thermal resistivity is typically off by a factor of 1.6, either way, where the mark was 1.5. The worst three are off by 2.5 to 3, and the conductivity itself typically by 22%. Of 21 pairs of their samples that differ clearly, 15 are in the right order. A twelfth impurity gave no result. No oxide or interstitial is in that check. It's much worse for dopants that give free carriers. For five in Si, 3C-SiC and GaN, the measured added resistivity is typically four times r²SCAN's, and can be far more, probably because the carriers' own scattering is left out. So these values aren't those of a crystal with that many free carriers. The change in the force constants is cut off beyond the nearest atoms, in every method alike. Against r²SCAN's own forces for a frozen sound wave, on ten dopants, that put the bonds' part of the scattering off by about 10% in the middle of the acoustic band, and by a typical factor of 1.5 (2.7 at worst) at the lowest frequencies tested, either way. Against published calculations of 12 defects, r²SCAN's added resistivity is within 40% for nine. For three shallow dopants it's about two to four times smaller than theirs, which we haven't explained."}, "results": {"r²SCAN": {"mean_conductivity_at_300_K_without_free_carriers_W_per_m_K": {"pure": 24.6, "1e17 per cm³": 24.6, "1e18 per cm³": 24.4, "1e19 per cm³": 22.5, "1e20 per cm³": 15.4, "1e21 per cm³": 7.5}, "defects_per_cm3_that_lower_it_by": {"a tenth": 1.2e+19, "half": 2.2e+20}, "with_1e20_defects_per_cm3": {"fall_at_300_K_percent": 37, "added_thermal_resistivity_at_300_K_m_K_per_kW": 24, "conductivity_at_300_K_with_part_of_the_scattering_W_per_m_K": {"the change of the bonds alone, as if the guest had no mass": 15.4}, "other_conductivities_W_per_m_K": {"across c, at 300 K": {"pure": 27.8, "with_defects": 16.9}, "along c, at 300 K": {"pure": 18.2, "with_defects": 12.6}, "at 200 K": {"pure": 43.5, "with_defects": 23.0}, "at 400 K": {"pure": 17.2, "with_defects": 11.9}, "at 600 K": {"pure": 10.6, "with_defects": 8.16}, "with boundaries that limit free paths to 20 nm, at 300 K": {"pure": 5.76, "with_defects": 4.15}, "with boundaries that limit free paths to 100 nm, at 300 K": {"pure": 10.4, "with_defects": 6.22}, "with boundaries that limit free paths to 1000 nm, at 300 K": {"pure": 17.0, "with_defects": 9.37}}, "below_which_half_of_the_heat_is_carried_by_relaxation_times_at_300_K": {"frequency_THz": {"pure": 1.7}, "free_path_nm": {"pure": 180}}, "mean_scattering_rates_of_phonons_at_300_K_per_ns": {"0.5 THz": {"by_the_defects": 0.12, "by_their_bonds_alone": 0.12, "in_the_pure_crystal": 1.8}, "1 THz": {"in_the_pure_crystal": 8.0}, "1.5 THz": {"by_the_defects": 75, "by_their_bonds_alone": 70, "in_the_pure_crystal": 21}, "2 THz": {"by_the_defects": 92, "by_their_bonds_alone": 91, "in_the_pure_crystal": 37}, "3 THz": {"by_the_defects": 120, "by_their_bonds_alone": 120, "in_the_pure_crystal": 130}, "4 THz": {"by_the_defects": 140, "by_their_bonds_alone": 140, "in_the_pure_crystal": 170}}}, "lowest_resonance": {"frequency_THz": 1.6}, "the_guest's_neighbours": [{"to": "1 O", "distance_Å": 1.77, "stretching_constant_eV_per_Å2": 14.0}, {"to": "2 O", "distance_Å": 1.84, "stretching_constant_eV_per_Å2": 8.4}, {"to": "1 O", "distance_Å": 1.9, "stretching_constant_eV_per_Å2": 4.0}, {"to": "1 O", "distance_Å": 2.11, "stretching_constant_eV_per_Å2": -1.3}, {"to": "1 Zn", "distance_Å": 2.55, "stretching_constant_eV_per_Å2": 5.2}], "principal_stiffnesses_against_moving_that_atom_alone_eV_per_Å2": {"Al": [12.2, 20.0, 32.1]}}, "HSE06": {"mean_conductivity_at_300_K_without_free_carriers_W_per_m_K": {"pure": 25.5, "1e17 per cm³": 25.5, "1e18 per cm³": 25.2, "1e19 per cm³": 23.1, "1e20 per cm³": 15.8, "1e21 per cm³": 7.69}, "defects_per_cm3_that_lower_it_by": {"a tenth": 1.1e+19, "half": 2.2e+20}, "with_1e20_defects_per_cm3": {"fall_at_300_K_percent": 38, "added_thermal_resistivity_at_300_K_m_K_per_kW": 24, "conductivity_at_300_K_with_part_of_the_scattering_W_per_m_K": {"the change of the bonds alone, as if the guest had no mass": 15.7}, "other_conductivities_W_per_m_K": {"across c, at 300 K": {"pure": 28.7, "with_defects": 17.2}, "along c, at 300 K": {"pure": 19.1, "with_defects": 13.0}, "at 200 K": {"pure": 44.8, "with_defects": 23.3}, "at 400 K": {"pure": 17.8, "with_defects": 12.1}, "at 600 K": {"pure": 11.0, "with_defects": 8.37}, "with boundaries that limit free paths to 20 nm, at 300 K": {"pure": 5.88, "with_defects": 4.22}, "with boundaries that limit free paths to 100 nm, at 300 K": {"pure": 10.7, "with_defects": 6.29}, "with boundaries that limit free paths to 1000 nm, at 300 K": {"pure": 17.4, "with_defects": 9.4}}, "below_which_half_of_the_heat_is_carried_by_relaxation_times_at_300_K": {"frequency_THz": {"pure": 1.7}, "free_path_nm": {"pure": 180}}, "mean_scattering_rates_of_phonons_at_300_K_per_ns": {"0.5 THz": {"by_the_defects": 0.13, "by_their_bonds_alone": 0.13, "in_the_pure_crystal": 1.7}, "1 THz": {"by_the_defects": 2.6, "by_their_bonds_alone": 2.6, "in_the_pure_crystal": 8.2}, "1.5 THz": {"by_the_defects": 72, "by_their_bonds_alone": 66, "in_the_pure_crystal": 20}, "2 THz": {"by_the_defects": 97, "by_their_bonds_alone": 96, "in_the_pure_crystal": 35}, "3 THz": {"by_the_defects": 110, "by_their_bonds_alone": 110, "in_the_pure_crystal": 120}, "4 THz": {"by_the_defects": 150, "by_their_bonds_alone": 150, "in_the_pure_crystal": 170}}}, "lowest_resonance": {"frequency_THz": 1.6}, "the_guest's_neighbours": [{"to": "1 O", "distance_Å": 1.76, "stretching_constant_eV_per_Å2": 14.6}, {"to": "1 O", "distance_Å": 1.82, "stretching_constant_eV_per_Å2": 9.0}, {"to": "1 O", "distance_Å": 1.84, "stretching_constant_eV_per_Å2": 8.2}, {"to": "1 O"}, {"to": "1 O", "distance_Å": 2.13, "stretching_constant_eV_per_Å2": -1.6}, {"to": "1 Zn", "distance_Å": 2.52, "stretching_constant_eV_per_Å2": 5.7}], "principal_stiffnesses_against_moving_that_atom_alone_eV_per_Å2": {"Al": [11.8, 20.4, 32.7]}}, "PBEsol": {"mean_conductivity_at_300_K_without_free_carriers_W_per_m_K": {"pure": 23.3, "1e17 per cm³": 23.3, "1e18 per cm³": 23.1, "1e19 per cm³": 21.2, "1e20 per cm³": 14.6, "1e21 per cm³": 7.11}, "defects_per_cm3_that_lower_it_by": {"a tenth": 1.1e+19, "half": 2.2e+20}, "with_1e20_defects_per_cm3": {"fall_at_300_K_percent": 37, "added_thermal_resistivity_at_300_K_m_K_per_kW": 26, "conductivity_at_300_K_with_part_of_the_scattering_W_per_m_K": {"the change of the bonds alone, as if the guest had no mass": 14.6}, "other_conductivities_W_per_m_K": {"across c, at 300 K": {"pure": 26.2, "with_defects": 15.9}, "along c, at 300 K": {"pure": 17.5, "with_defects": 12.0}, "at 200 K": {"pure": 41.0, "with_defects": 21.7}, "at 400 K": {"pure": 16.3, "with_defects": 11.2}, "at 600 K": {"pure": 10.2, "with_defects": 7.81}, "with boundaries that limit free paths to 20 nm, at 300 K": {"pure": 5.48, "with_defects": 3.96}, "with boundaries that limit free paths to 100 nm, at 300 K": {"pure": 9.81, "with_defects": 5.91}, "with boundaries that limit free paths to 1000 nm, at 300 K": {"pure": 16.0, "with_defects": 8.86}}, "below_which_half_of_the_heat_is_carried_by_relaxation_times_at_300_K": {"frequency_THz": {"pure": 1.6}, "free_path_nm": {"pure": 190}}, "mean_scattering_rates_of_phonons_at_300_K_per_ns": {"0.5 THz": {"by_the_defects": 0.14, "by_their_bonds_alone": 0.14, "in_the_pure_crystal": 1.9}, "1 THz": {"by_the_defects": 2.9, "by_their_bonds_alone": 2.9, "in_the_pure_crystal": 8.4}, "1.5 THz": {"by_the_defects": 76, "by_their_bonds_alone": 80, "in_the_pure_crystal": 22}, "2 THz": {"by_the_defects": 120, "by_their_bonds_alone": 120, "in_the_pure_crystal": 40}, "3 THz": {"by_the_defects": 130, "by_their_bonds_alone": 130, "in_the_pure_crystal": 120}, "4 THz": {"by_the_defects": 130, "by_their_bonds_alone": 130, "in_the_pure_crystal": 190}}}, "lowest_resonance": {"frequency_THz": 1.4}, "the_guest's_neighbours": [{"to": "1 O", "distance_Å": 1.78, "stretching_constant_eV_per_Å2": 13.3}, {"to": "1 O", "distance_Å": 1.84, "stretching_constant_eV_per_Å2": 8.2}, {"to": "1 O", "distance_Å": 1.86, "stretching_constant_eV_per_Å2": 7.5}, {"to": "1 O"}, {"to": "1 O", "distance_Å": 2.09, "stretching_constant_eV_per_Å2": -0.6}, {"to": "1 Zn", "distance_Å": 2.53, "stretching_constant_eV_per_Å2": 5.2}], "principal_stiffnesses_against_moving_that_atom_alone_eV_per_Å2": {"Al": [12.2, 18.3, 29.4]}}}, "structure": {"host": {"cell_in_Å": {"r²SCAN": {"a": 3.317, "c": 25.809}, "HSE06": {"a": 3.313, "c": 25.837}, "PBEsol": {"a": 3.317, "c": 25.791}}, "sites_in_r²SCAN": [["Zn", "3a", 0.0, 0.0, -0.0004], ["In", "3a", 0.0, 0.0, 0.2153], ["Ga", "3a", 0.0, 0.0, 0.4313], ["O", "3a", 0.0, 0.0, 0.0973], ["O", "3a", 0.0, 0.0, 0.3548], ["O", "3a", 0.0, 0.0, 0.507], ["O", "3a", 0.0, 0.0, 0.9232]], "starting_structure": "a calculated one from the Materials Project"}, "the_guest's_place_in_r²SCAN_as_fractions_of_the_cell": [0.015, 0.983, 0.009], "nearby_atoms_in_r²SCAN_in_Å_from_the_guest_with_x_along_a_and_y_in_the_plane_of_a_and_b": [["Al", 0.0, 0.0, 0.0], ["O", 1.51, -0.87, 0.28], ["O", -0.11, 1.82, 0.27], ["O", -1.63, -0.82, 0.27], ["O", -0.22, 0.13, -1.89], ["O", -0.06, 0.04, 2.11], ["Zn", -1.92, 1.11, -1.27], ["Ga", 1.61, -0.93, 2.37], ["Ga", -0.07, 1.97, 2.36], ["Ga", -1.74, -0.92, 2.36], ["Zn", 3.27, 0.05, -0.23], ["Zn", 1.6, -2.86, -0.23], ["Zn", -1.74, -2.86, -0.24], ["Zn", 1.6, 2.93, -0.24]]}, "notes": {"on all the methods": ["These values are for this defect alone, spread at random, with no clusters or precipitates. The higher concentrations may be far more than the crystal can dissolve.", "A charged defect comes with free carriers or with other defects that balance its charge, and their own scattering is left out, as is any heat that carriers conduct. For a shallow dopant, the free carriers can scatter more than the dopant does.", "The charge's pull on the ions is included only within the supercell. In 16 tests in r²SCAN, carrying it on to 11 Å by Coulomb's law typically raised the added resistivity by about 10% (from −4 to +21%), so it's probably a little low here, unless other charges screen that pull. The rates at the lowest frequencies typically rose by half, and at most nearly threefold, while some others fell. In 56 more tests it moved the lowest resonance by over 10% in about a tenth, and at most by a factor of two.", "In r²SCAN the defect has less symmetry in the small supercell than in the large one. So where HSE06 and PBEsol split neighbours or stiffnesses that are alike in r²SCAN, that's probably their small supercell's doing.", "Spin–orbit coupling is left out.", "In r²SCAN, the added resistivity at 1e20 per cm³ changes by 0.23% without the finest mesh of wavevectors, by relaxation times, and by 4.3% if the second neighbours' own force constants come from the strain alone.", "The real material's atoms are disordered, which scatters phonons strongly. This ordered model conducts much better, so a defect lowers its conductivity by a larger share.", "The pure crystal's own force constants and scattering rates were calculated once beforehand, in 1,491 core-hours, which the runs below leave out.", "VASP prints its BRMIX warning once in a charged cell's first, rough run, since that starts from neutral atoms' density. That one is harmless."]}, "run_times": ["r²SCAN relaxation in VASP (64 atoms): 1,302 s on 16 vCPUs (AMD EPYC).", "r²SCAN force constants in VASP, 4 runs (64 atoms): 2,450 to 3,505 s each on 16 vCPUs (AMD EPYC).", "the change in the force constants, and the supercell's stability, 8 runs: 1 to 2 s each on 4 vCPUs (AMD EPYC, Intel Xeon).", "r²SCAN relaxation in VASP, 3 runs (176 atoms): 831 to 1,646 s each on 32 vCPUs (Intel Xeon).", "r²SCAN force constants in VASP, 10 runs (176 atoms): 1,980 to 5,201 s each on 32 vCPUs (AMD EPYC, Intel Xeon).", "the T-matrix, and the Boltzmann equation in phono3py, 3 runs: 217 to 261 s each on 16 vCPUs (AMD EPYC, Intel Xeon).", "the scattering's phase shifts, for any resonances, 3 runs: 61 to 74 s each on 16 vCPUs (Intel Xeon).", "HSE06 relaxation in VASP, 2 runs (64 atoms): 518 to 1,871 s each on 16 vCPUs (AMD EPYC, Intel Xeon).", "HSE06 force constants in VASP, 10 runs (64 atoms): 1,731 to 2,707 s each on 16 vCPUs (AMD EPYC, Intel Xeon).", "PBEsol relaxation in VASP (64 atoms): 369 s on 16 vCPUs (Intel Xeon).", "PBEsol force constants in VASP (64 atoms): 2,320 s on 16 vCPUs (Intel Xeon)."]}